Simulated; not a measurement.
{"formula": "Li3Sc2NpSe6", "space_group": "C2/m", "property": "relaxed structure and formation energy", "method": {"name": "r²SCAN", "program": "dft", "known_error": "On compounds of Pa to Cm in our tests, with or without rVV10, it missed over 50 measured formation enthalpies by 0.07 to 0.08 eV per atom and 147 volumes by 2.2% on average."}, "notes": ["A learned potential took the relaxation's first steps, and DFT finished it. No distortion of lower symmetry was looked for, except any that an order of spins or orbitals brings, so the crystal may be unstable against one.", "The values with spin–orbit coupling rest on a further run, with no atom moved and the spins started along c. All the others leave it out. With Pa to Cm we haven't tested the coupling's effect on the formation energy against measurement, and it can differ much between functionals and between programs.", "The hull is built from a list of measured and predicted phases of these elements, in the same method. Most of those were relaxed by a learned potential and then loosely by DFT, which in a few left the potential's cell as it was.", "In our tests the cohesive energies of 22 transition metals missed by 0.4 eV per atom on average, and a compound carries its elements' errors in proportion.", "In our tests the cohesive energies of Th to Cm missed by up to 1 eV per atom.", "A label such as Li1 counts that element's sites, in the structure's order.", "Our list of phases has no other structure of this formula, so none was compared.", "A partly filled 5f shell has several states in r²SCAN, and a calculation can end in one that is up to 0.1 eV per atom above the lowest, with another gap and another ranking of the magnetic orders.", "The moments on neptunium are the spins alone, without the orbital moment, which opposes the spin and is usually as large or larger. The real moments on neptunium, and their order, may be quite different, or they may vanish.", "Neptunium has no stable isotope, so this crystal is radioactive.", "With spin–orbit coupling a gap in r²SCAN is usually too narrow, so it needn't be nearer the real one than the gap without.", "r²SCAN can choose the wrong magnetic order, or give one to a crystal that really has none."], "caution": "Some of these results are doubtful; see the notes after them.", "structure": {"cell": {"a": 6.886, "b": 11.924, "c": 6.832, "beta": 109.61}, "sites": [["Li", "2a", 0, 0, 0], ["Li", "4g", 0, 0.3314, 0], ["Sc", "4h", 0, 0.1664, 0.5], ["Np", "2d", 0, 0.5, 0.5], ["Se", "4i", 0.2303, 0, 0.7478], ["Se", "8j", 0.2421, 0.1762, 0.255]], "relaxed_in": "r²SCAN", "before_relaxation": {"source": "a calculated one from the Alexandria database", "space_group": "C2/m", "cell": {"a": 6.846, "b": 11.862, "c": 6.833, "beta": 109.51}, "sites": [["Li", "2a", 0, 0, 0], ["Li", "4g", 0, 0.3338, 0], ["Sc", "4h", 0, 0.1668, 0.5], ["Np", "2d", 0, 0.5, 0.5], ["Se", "4i", 0.2356, 0, 0.7486], ["Se", "8j", 0.2439, 0.1737, 0.253]]}}, "values": {"formation_energy_eV_per_atom": -1.792, "energy_above_hull_meV_per_atom": 17, "cohesive_energy_eV_per_atom": 4.48, "band_gap_eV": 0.77, "gap_is_direct": false, "least_direct_gap_eV": 0.79, "density_g_per_cm3": 5.16, "volume_Å3_per_atom": 22.02, "magnetic_order": "antiferromagnetic", "kind_of_order_is_decided_in_this_method": true, "net_moment_μB_per_formula_unit": 0.0, "formation_energy_with_spin_orbit_eV_per_atom": -1.775, "band_gap_with_spin_orbit_eV": 0.57, "dimensions_of_bonding": 3, "is_polar": false, "nearest_neighbours_Å": {"Li–Se": 2.7, "Sc–Se": 2.73, "Np–Se": 2.89}, "neighbours": {"Li1": "6 Se (2 at 2.70 and 4 at 2.88 Å) [LiSe₆ octahedron, angles 86 to 94°]", "Li2": "6 Se (2 at 2.70 and 4 at 2.88 Å) [LiSe₆ octahedron, angles 88 to 94°]", "Sc": "6 Se (2 at 2.73 and 4 at 2.74 Å) [ScSe₆ octahedron, angles 87 to 94°]", "Np": "6 Se (4 at 2.89 and 2 at 2.90 Å) [NpSe₆ octahedron, angles 87 to 93°]", "Se1": "3 Li (1 at 2.70 and 2 at 2.88 Å), 2 Sc at 2.74 Å and 1 Np at 2.90 Å", "Se2": "3 Li (1 at 2.70 and 2 at 2.88 Å), 2 Sc at 2.73 and 2.74 Å and 1 Np at 2.89 Å"}, "shortest_distances_of_other_pairs_Å": {"Li–Sc": 3.94, "Li–Li": 3.95, "Li–Np": 3.95, "Sc–Sc": 3.97, "Sc–Np": 3.97}, "lowest_mixture_of_other_formulas": [{"formula": "LiScSe2", "space_group": "R-3m", "share_of_atoms": 0.667, "formation_energy_eV_per_atom": -1.831, "structure_is_by_analogy": true}, {"formula": "Np2Se3", "space_group": "Pnma", "share_of_atoms": 0.208, "formation_energy_eV_per_atom": -1.964, "structure_is_by_analogy": true}, {"formula": "Li2Se", "space_group": "Fm-3m", "share_of_atoms": 0.125, "formation_energy_eV_per_atom": -1.429, "structure_is_from": "the Materials Project"}], "energy_above_that_mixture_meV_per_atom": 17}, "notes_on_the_results": {"notes": ["Through its 6 Se, each Li shares edges with 6 Li, 4 Sc and 2 Np, and corners with 4 Sc and 2 Np. Through its 6 Se, Sc shares edges with 6 Li, 3 Sc and 3 Np, and corners with 6 Li. Through its 6 Se, Np shares edges with 6 Li and 6 Sc, and corners with 6 Li.", "The formation energy is relative to bcc Li, hcp Sc (ferromagnetic in r²SCAN, unlike the real metal; the moments lower that metal by about 40 meV per Sc atom), α-Np and trigonal Se.", "Its gap is called direct or indirect in the zone of the magnetic cell, which is twice as large as the crystal's primitive cell and folds its bands. r²SCAN puts the filled 5f levels of neptunium too high and the empty ones too low, so the real gap may be much wider than r²SCAN's.", "Spin–orbit coupling changes the gap by at most a third, and on average narrows the direct gaps by under a third of the least one, so the bands are taken not to be inverted by it. Its band edges weren't searched for again with spin–orbit coupling, so its gap with that may be too wide."]}, "run_times": {"relaxation_and_ground_state": ["The learned potential PET-OMat, first guess at the structure, which DFT may not use (12 atoms): 11 s on 4 vCPUs (AMD EPYC).", "r²SCAN single point, 3 runs (12 atoms, spin-polarised): from 74 s (4×4×4 k-mesh, light settings) to 2.1 min (60 k-points, light settings) on 4 vCPUs (Intel Xeon), summing to 4.9 min.", "r²SCAN single point, 11 runs (spin-polarised): from 29 s (24 atoms, 30 k-points, light settings) to 36 min (24 atoms, 90 k-points) on 16 vCPUs (Intel Xeon), summing to 72 min.", "r²SCAN relaxation, 3 runs (12 atoms, spin-polarised): from 2.2 min (160 k-points, 2 steps) to 2.9 min (80 k-points, 8 steps) on 16 vCPUs (Intel Xeon), summing to 7.5 min.", "r²SCAN relaxation (24 atoms, 48 k-points, spin-polarised, 4 steps): 11 min on 32 vCPUs (Intel Xeon).", "r²SCAN relaxation, with its SCF unconverged (24 atoms, 48 k-points, spin-polarised): 5.2 min on 16 vCPUs (Intel Xeon).", "r²SCAN single point with band energies, 4 runs (24 atoms, spin-polarised): from 9.9 min (32 k-points, bands at 13 k-points) to 38 min (90 k-points, bands at 154 k-points) on 16 vCPUs (Intel Xeon), summing to 1.8 h.", "r²SCAN+SOC single point with band energies (24 atoms, 32 k-points, bands at 13 k-points): 35 min on 16 vCPUs (Intel Xeon).", "Together these used 67 vCPU-hours."]}}